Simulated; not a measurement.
{"film": "amorphous In–Ga–Zn oxide (In:Ga:Zn = 3:2:1)", "defect": "an oxygen vacancy", "method": "Plane-wave PAW DFT in VASP 6.6.1, with the potentials In_d, Ga_d_GW, Zn, O and H, at 450 eV, in a periodic amorphous cell of about 72 metal atoms, made self-consistent at the one k-point (¼, ¼, ¼). Each run begins with a rough one in PBEsol, which in a charged cell gives a BRMIX warning, as it starts from neutral atoms. Every run is a single point at a structure that r²SCAN relaxed in our DFT code, in a cell that a learned potential had quenched. A defect's structure is a minimum from a search about one site. It needn't be the lowest there, nor its charge the stable one. The cell has one defect for about 100 O, and a uniform background cancels any charge. Its O are matched to the perfect film's by the least movement, which also names any vacant site, and a distance from the defect is from the nearest of that site and its H. r²SCAN and LAK are meta-GGAs, and HSE06 is a screened hybrid. A shift is a core electron's binding energy, as XPS sees it, less its element's mean in the perfect cell. An initial-state shift has no hole, and is that of the depth of r²SCAN's 1s level, for the metals too. A shift with the hole comes from the cost in total energy of taking an electron from one atom's O 1s, In 3d, Ga 2p or Zn 2p shell and out of the cell, while the valence electrons relax, without spin, and the atoms and the other core electrons are held. That cost less the 1s level's depth is set against its mean over eight O, or two atoms of that metal, drawn at random from the perfect cell, and the difference is added to the initial-state shift. A defect's cell is aligned with the perfect one on the levels of the half of the atoms that lie furthest from the defect. The atoms described are any hydroxyl's O, the nearest metal to any H on metal and, where electrons are trapped, the nearby metal or pair of metals whose spheres gain most s electrons in r²SCAN. Beside an H, those must also match the metals that hold the electrons in our DFT code. If that leaves no O or no metal, the most changed one is added, which is that within 4 Å whose 1s level the defect moves most, up or down. In, Ga and Zn count as bonded to O within 2.65, 2.35 and 2.5 Å, and to H within 2.45, 2.2 and 2.25, and H to O within 1.3.", "film's_making": "The film is modelled by 8 cubic, periodic and stoichiometric cells of 174 atoms, with no surface and no hydrogen of their own. A learned potential cooled each from a melt, at 10 K/ps from 1,900 to 700 K, at no pressure. r²SCAN relaxed the cells to zero pressure, though a cube keeps a shear stress of about 1 GPa, and aged them: it put a vacancy (neutral, and +2) or a proton at each O, or a hydride beside each metal atom, relaxed, undid that and relaxed again, and kept any form that was over 0.04 eV lower with no O–O or metal–metal bond. A wider search can still find lower ones. A sputtered or ALD film isn't made so, and its structure may differ.", "known_errors": "An initial-state shift can have the wrong sign beside a defect: in our first 450 or so defects, r²SCAN's hole added 0.4 to 1.0 eV at a hydroxyl, and took 0.3 to 1.0 eV from a metal with trapped electrons, 0.2 ± 0.1 from a hydride's metal and 0.1 ± 0.2 from an O beside a vacancy. Beside a charged defect that was alone, with no free carriers, the shifts would be roughly 0.2 eV higher for each positive charge and lower for each negative one, which can be 100% of them, and that isn't added. The few drawn atoms leave the zero of the shifts with a hole unsure by about 0.04 eV, or 8% of a shift of 0.5 eV. In five defects' cells, a cutoff of 600 eV or four k-points moved r²SCAN's shifts by at most 0.01 eV, or 2% of their mean size. Between gases, such shifts were within about 5% of those of PySCF with all electrons, though each metal had only two or three gases. No larger cell was tried, and no second code has repeated a film.", "lab_check": "Against hydroxyls' measured O 1s shifts in eight crystalline hydroxides and oxyhydroxides, r²SCAN's were 14% (0.16 eV) off on average, mostly too small, which passes our bar of 25%. LAK's and HSE06's were 12% off. In amorphous InGaZnO₄, ZnGa₂O₄ and ZnAl₂O₄, seven separations of O 1s from a metal's line, less the same in that metal's own oxide, were 92% (0.23 eV) off in r²SCAN, which misses that bar, though the sources themselves scatter by 0.1 to 0.3 eV. The shifts of metal–metal bonds in GaSe and InSe had the right sign and were 33% too small, but are too few for a test. No shift at a vacancy or a hydride was checked.", "series": "XPS shifts: oxygen vacancies in amorphous In–Ga–Zn oxide (In:Ga:Zn = 3:2:1)", "cell": {"name": "cell 7, site 76", "atoms_with_no_defect": "In36 Ga24 Zn12 O102", "side_Å": 13.07, "film's_density_g/cm³": 6.15}, "charge": "+2", "metals_about_the_vacant_site_in_the_perfect_film": "In4", "atoms_within_4_Å_of_the_defect_or_described_below,_by_their_numbers_in_this_cell,_xyz_in_Å": "the vacant site: 0.00 0.00 0.00; O 88: 1.22 -1.13 0.66; In 34: 2.02 0.77 0.61; In 12: -2.25 0.38 0.64; In 0: -0.13 1.16 -2.16; O 83: 1.84 0.41 -1.62; In 14: 1.09 -1.88 -1.24; O 154: -0.52 -1.01 -2.34; O 133: -1.44 -0.53 2.26; O 99: -2.13 1.24 -1.23; In 27: 0.54 -1.19 2.69; O 135: 1.31 2.67 0.78; O 123: 1.31 0.85 2.73; O 115: -3.14 -1.26 -0.42; O 147: -0.36 -3.37 -0.68; O 140: -0.18 3.15 -1.80; Ga 48: 0.60 2.81 2.47; In 32: -2.02 -2.68 -1.79; O 76: -1.10 2.28 2.92", "atoms": [{"line": "O 1s of atom 99", "is": "the most changed O within 4 Å", "neighbours_(and_how_many_O_each_metal_has)": "In at 2.06 Å (4 O), In at 2.21 Å (5 O), In at 2.21 Å (6 O), In at 2.37 Å (6 O)", "from_the_defect_Å": 2.76, "in_the_perfect_film": "In at 2.16 Å (6 O), In at 2.16 Å (5 O), In at 2.18 Å (5 O), In at 2.24 Å (6 O)", "moved_from_there_Å": 0.15, "initial-state_shift_in_r²SCAN_eV": 0.77, "of_which_the_change_from_the_perfect_film_eV": 0.69, "shift_with_the_hole_eV": {"r²SCAN": 0.5, "LAK": 0.52, "HSE06": 0.55}}, {"line": "In 3d of atom 12", "is": "the most changed metal within 4 Å", "neighbours": "O at 2.02, 2.03, 2.06 and 2.14 Å; nearest metal In at 3.22 Å", "from_the_defect_Å": 2.37, "in_the_perfect_film": "O at 2.09, 2.10, 2.11, 2.16 and 2.17 Å; nearest metal In at 3.25 Å", "moved_from_there_Å": 0.28, "initial-state_shift_in_r²SCAN_eV": 0.51, "of_which_the_change_from_the_perfect_film_eV": 0.64, "shift_with_the_hole_eV": {"r²SCAN": 0.48, "LAK": 0.45, "HSE06": 0.53}}], "other_atoms_within_4_Å": {"columns": "the atom (and its neighbours), its distance from the defect in Å, its initial-state shift in r²SCAN, and the change in that from the perfect film, in eV", "rows": ["O 88 (In3) 1.79 0.17 0.20", "In 34 (5 O, was 6 O) 2.24 -0.20 0.26", "In 0 (5 O, was 6 O) 2.45 0.43 0.52", "O 83 (In4) 2.48 0.86 0.58", "In 14 (5 O, was 6 O) 2.50 0.21 0.37", "O 154 (In3Ga) 2.60 0.24 0.36", "O 133 (In4) 2.73 0.28 0.26", "In 27 (6 O, was 5 O) 2.99 -0.31 -0.50", "O 135 (InGaZn) 3.07 -0.30 0.37", "O 123 (In3Ga) 3.15 -0.05 -0.15", "O 115 (In4) 3.41 0.61 0.30", "O 147 (In4) 3.46 -0.01 0.20", "O 140 (In2Ga) 3.63 -0.57 0.23", "Ga 48 (5 O) 3.79 -0.21 -0.03", "In 32 (6 O) 3.81 0.22 0.20", "O 76 (In2Ga) 3.86 0.09 -0.02"]}, "initial-state_shifts_in_r²SCAN_of_the_cell's_101_O": {"mean_change_from_the_perfect_film_of_the_11_within_4_Å_eV": 0.27, "greatest_eV": {"here": 0.91, "at_the_same_sites_in_the_perfect_film": 0.68}, "number_over_+0.8_eV": {"here": 2, "at_the_same_sites_in_the_perfect_film": 0}}, "rough_addition_to_the_shifts_beside_the_defect_if_it_were_alone,_with_no_background_or_free_carriers,_as_a_point_charge_in_the_film's_calculated_static_permittivity_eV": 0.36, "mean_seconds_for_one_hole_on_16_vCPUs,_with_the_last_two_starting_from_r²SCAN's_orbitals": {"the start in PBEsol": 327, "r²SCAN": 534, "LAK": 677, "HSE06": 3218}, "run_times": ["r²SCAN ground state, with core levels and field gradients, in VASP, 2 runs (173 to 174 atoms): 408 to 1,096 s each on 16 vCPUs (AMD EPYC, Intel Xeon).", "single points with a core hole in r²SCAN, then LAK, then HSE06, in VASP, 2 runs (173 atoms): 4,325 to 5,189 s each on 16 vCPUs (AMD EPYC, Intel Xeon).", "LAK ground state, with core levels and field gradients, in VASP (173 atoms): 585 s on 16 vCPUs (AMD EPYC).", "HSE06 ground state, with core levels and field gradients, in VASP (173 atoms): 3,775 s on 16 vCPUs (AMD EPYC)."]}